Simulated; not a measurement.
{"formula": "Mg2TeS", "space_group": "P3m1", "property": "relaxed structure and formation energy", "method": {"name": "r²SCAN+rVV10", "program": "dft", "known_error": "On compounds with a large volume per atom in our tests, it missed measured formation enthalpies by 0.06 eV per atom and volumes by 1.7% on average. Its competing phases and elements may have used any of our builds. Put on one zero, their energies agreed within 0.13 meV per atom in nine of ten, but about one magnetic run in fifty ended in another state."}, "notes": ["A learned potential took the relaxation's first steps, and DFT finished it. No distortion of lower symmetry was looked for, except any that an order of spins or orbitals brings, so the crystal may be unstable against one.", "The values with spin–orbit coupling rest on a further run, with no atom moved. All the others leave it out.", "The hull is built from a list of measured and predicted phases of these elements, in the same method. Most of those were relaxed by a learned potential and then loosely by DFT, which in a few left the potential's cell as it was.", "A label such as Mg1 counts that element's sites, in the structure's order.", "The formation energy is relative to hcp Mg, trigonal Te and orthorhombic S₈.", "The gap in r²SCAN+rVV10 is typically 20 to 30% too narrow, by our tests.", "With spin–orbit coupling a gap in r²SCAN+rVV10 is usually too narrow, so it needn't be nearer the real one than the gap without."], "values": {"formation_energy_eV_per_atom": -1.274, "energy_above_hull_meV_per_atom": 91, "cohesive_energy_eV_per_atom": 3.58, "band_gap_eV": 2.1, "gap_is_direct": true, "least_direct_gap_eV": 2.1, "density_g_per_cm3": 3.14, "volume_Å3_per_atom": 27.54, "magnetic_order": "none", "formation_energy_with_spin_orbit_eV_per_atom": -1.269, "band_gap_with_spin_orbit_eV": 1.83, "least_direct_gap_with_spin_orbit_eV": 1.83, "dimensions_of_bonding": 3, "is_polar": true, "nearest_neighbours_Å": {"Mg–S": 2.44, "Mg–Te": 2.71}, "neighbours": {"Mg1": "3 S at 2.54 Å and 1 Te at 2.80 Å [MgS₃Te tetrahedron, angles 104 to 115°]", "Mg2": "1 S at 2.44 Å and 3 Te at 2.71 Å [MgSTe₃ tetrahedron, angles 104 to 114°]", "Te": "4 Mg (3 at 2.71 and 1 at 2.80 Å)", "S": "4 Mg (1 at 2.44 and 3 at 2.54 Å)"}, "shortest_distances_of_other_pairs_Å": {"Mg–Mg": 3.92}, "lowest_mixture_of_other_formulas": [{"formula": "MgS", "space_group": "Fm-3m", "share_of_atoms": 0.5, "formation_energy_eV_per_atom": -1.699, "structure_is_from": "the Materials Project"}, {"formula": "MgTe", "space_group": "P6_3mc", "share_of_atoms": 0.5, "formation_energy_eV_per_atom": -1.029, "structure_is_from": "the Materials Project"}], "energy_above_that_mixture_meV_per_atom": 91}, "structure": {"cell": {"a": 4.275, "c": 6.96}, "sites": [["Mg", "1a", 0, 0, 0], ["Mg", "1b", "1/3", "2/3", 0.4371], ["Te", "1a", 0, 0, 0.5984], ["S", "1b", "1/3", "2/3", 0.0867]], "relaxed_in": "r²SCAN+rVV10", "before_relaxation": {"source": "a calculated one from the Open Quantum Materials Database", "space_group": "P3m1", "cell": {"a": 4.313, "c": 7.003}, "sites": [["Mg", "1a", 0, 0, 0], ["Mg", "1b", "1/3", "2/3", 0.4367], ["Te", "1a", 0, 0, 0.5974], ["S", "1b", "1/3", "2/3", 0.0859]]}}, "notes_on_the_results": {"notes": ["Through its 1 Te and 3 S, Mg1 shares corners with 12 Mg (Mg–S/Te–Mg 104 to 115°). Through its 3 Te and 1 S, Mg2 shares corners with 12 Mg (Mg–S/Te–Mg 104 to 114°).", "Another structure of this formula, one from Alexandria in space group I-42d, lies 35 meV per atom below the crystal. That structure has a formation energy of −1.309 eV per atom and 27.5 Å³ per atom, and is listed with 8 atoms in its primitive cell. On its own mesh of k-points, that structure's gap is 3.1 eV in r²SCAN+rVV10.", "No moments survive from a start with parallel spins.", "The band gap is direct, at Γ."]}, "run_times": {"relaxation_and_ground_state": ["The learned potential PET-MAD, first guess at the structure, which DFT may not use (4 atoms): 16 s on 4 vCPUs (Intel Xeon).", "r²SCAN+rVV10 single point, 3 runs (4 atoms): from 6 s (75 k-points) to 9 s (450 k-points) on 4 vCPUs (AMD EPYC), summing to 24 s.", "r²SCAN+rVV10 relaxation (4 atoms, 108 k-points, 5 steps): 10 s on 4 vCPUs (AMD EPYC).", "r²SCAN+rVV10 single point with band energies, 2 runs (4 atoms, 108 k-points): 6 s (bands at 3 k-points) and 9 s (bands at 69 k-points) on 4 vCPUs (AMD EPYC).", "r²SCAN+rVV10+SOC single point with band energies (4 atoms, 75 k-points, bands at 7 k-points): 7 s on 4 vCPUs (AMD EPYC).", "r²SCAN+rVV10+SOC single point with band energies (4 atoms, 75 k-points, with a search for the band edges over many further k-points): 6 s on 16 vCPUs (AMD EPYC).", "Together these used 6.4 vCPU-minutes."]}}